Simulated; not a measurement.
{"material": "amorphous Ti₀.₈Si₀.₂O₂ on 4H-SiC", "family": "amorphous insulators on GaN and silicon carbide", "design": {"channel": "4H-SiC", "host": "Ti", "guest": "Si", "share": 0.2, "nitrogen": 0}, "what": "one cell of amorphous Ti₀.₈Si₀.₂O₂", "formula": "Ti28O70Si7", "method": "Quenched from the melt with the learned potential PET-MAD, which also gave the vibrations, and relaxed with its cell in r²SCAN (our DFT code). The gap with vibrations is from one snapshot, so its difference from the gap at rest is noisy. A gap is at Γ. It passes over one filled level for every 20 anions, and up to as many empty ones that are spread over fewer than ten atoms. The number of empty levels that are passed over is 1 in r²SCAN, 0 in HSE06, and in dielectric-dependent PBE0 0 at rest and 0 in the snapshot. So those four gaps may not all end on the same level. With no empty level passed over in each, and the same filled ones, the gaps would be 3.50, 4.77, 5.75 and 5.53 eV. Our DFT code is version 0.2.0, and VASP is version 6.6.1, in our patched build r10. PET-MAD gives forces in two ways, as the gradient of its energy and by a quicker direct prediction, which needn't agree with it. This cell was quenched with the gradient, and the glasses in the method's own check against measurements with the direct forces. The optical permittivity is from r²SCAN in VASP.", "check_against_measurements": {"summary": "Barriers for holes were compared with 18 photoemission values from three groups, mostly of simple oxides on GaN. A change of insulator within one group's values was 0.63 eV off, against 1.03 eV for predicting no change, but among the metal oxides alone it was hardly better than predicting no change. Barriers for electrons failed the same check (1.6 eV off, no better than no change), and oxynitrides, the interface's own dipole and the other properties are unchecked.", "properties": {"barrier for holes": {"bar": "missed, with an error in a change of 0.63 eV, where 0.5 was allowed and predicting no change gives 1.03", "least_change_taken_as_resolved": "0.65 eV"}}, "failed": {"barrier for electrons": "an error in a change of 1.63 eV, against a bar of 0.50 and 1.60 for predicting no change"}}, "known_limit": "Against 12 measured cases on GaN and SiC, ten of this method's conduction edges were within about 0.8 eV, as often high as low. MgO's was about 3 eV too low, and that of an oxide of Al and Ti 1.5 eV too high. So a change in the barrier for electrons between insulators was no better than predicting none.", "caveats": ["By our own rule, a cell is partly crystallised if its cations' strongest Bragg peak is over half a perfect crystal's. Glassy ones have 0.15 to 0.4 of it, and some lie between.", "The hybrid's gaps of these glasses can miss those of real films by about 2 eV either way. Silica's is 9.9 eV against a measured 8.9 (Afanas'ev and Stesmans, 2000), and MgO's barriers on GaN are 2.3 eV for holes and 0.1 for electrons, against a measured 1.2 and 2.8 (Supardan and colleagues, 2019)."], "quench_ps": 14.7, "partly_crystallised": false, "density_g_cm3": 2.739, "optical_permittivity_zz": 3.686, "gap_ev": {"r2scan": 3.571, "hse06": 4.766, "dielectric_dependent_pbe0": 5.752, "dielectric_dependent_pbe0_with_vibrations": 5.53}, "cations": {"Si": {"anions_around": 4.0, "median_bond_angstrom": 1.626}, "Ti": {"anions_around": 4.643, "median_bond_angstrom": 1.84}}, "largest_force_left_ev_angstrom": 0.052, "structure_from_learned_potential": {"lattice_angstrom": [[11.73, 0.0, 0.0], [0.0, 11.73, 0.0], [0.0, 0.0, 11.73]], "sites_fractional": [["O", 0.6927, 0.1126, 0.5672], ["O", 0.9311, 0.4788, 0.4761], ["O", 0.7587, 0.4877, 0.071], ["O", 0.5516, 0.4136, 0.0249], ["O", 0.4426, 0.1096, 0.8545], ["O", 0.6206, 0.603, 0.3894], ["Ti", 0.6774, 0.6884, 0.5063], ["Ti", 0.674, 0.5194, 0.9455], ["Ti", 0.4641, 0.931, 0.1982], ["Ti", 0.8615, 0.4238, 0.1636], ["Ti", 0.8226, 0.1221, 0.4872], ["Si", 0.4593, 0.8601, 0.4608], ["Ti", 0.2128, 0.2565, 0.3618], ["O", 0.3792, 0.5244, 0.838], ["O", 0.1035, 0.992, 0.1241], ["O", 0.8763, 0.8455, 0.9891], ["Ti", 0.2226, 0.3973, 0.1733], ["O", 0.5962, 0.0103, 0.2227], ["O", 0.9026, 0.2535, 0.5271], ["Ti", 0.9326, 0.9791, 0.6929], ["O", 0.0616, 0.7373, 0.0988], ["O", 0.6747, 0.6058, 0.6342], ["Ti", 0.6623, 0.4553, 0.6646], ["Si", 0.5089, 0.542, 0.3378], ["O", 0.1491, 0.1323, 0.3012], ["O", 0.5609, 0.6308, 0.9717], ["O", 0.3995, 0.6329, 0.6312], ["O", 0.195, 0.577, 0.7547], ["O", 0.3571, 0.4185, 0.0808], ["O", 0.0527, 0.1413, 0.9529], ["Ti", 0.704, 0.1105, 0.1948], ["Ti", 0.5423, 0.1251, 0.5339], ["O", 0.8246, 0.9986, 0.8064], ["Ti", 0.3322, 0.6747, 0.764], ["O", 0.7629, 0.0593, 0.0597], ["O", 0.0988, 0.9175, 0.9217], ["O", 0.0506, 0.6733, 0.3621], ["O", 0.1421, 0.3474, 0.0507], ["Ti", 0.0918, 0.716, 0.7124], ["O", 0.4683, 0.9935, 0.4973], ["O", 0.1102, 0.7146, 0.5502], ["O", 0.7777, 0.1343, 0.3351], ["O", 0.4394, 0.1908, 0.0634], ["Ti", 0.2556, 0.4255, 0.7485], ["O", 0.547, 0.4173, 0.2888], ["O", 0.3272, 0.6384, 0.0244], ["O", 0.2627, 0.0693, 0.9844], ["Si", 0.1294, 0.0328, 0.9928], ["O", 0.1285, 0.3644, 0.2994], ["O", 0.3305, 0.8104, 0.4812], ["Si", 0.3998, 0.0837, 0.9824], ["O", 0.2339, 0.7592, 0.2638], ["O", 0.9721, 0.6012, 0.6605], ["Ti", 0.1876, 0.7806, 0.4219], ["O", 0.4076, 0.5325, 0.4309], ["O", 0.5684, 0.7971, 0.5221], ["O", 0.0305, 0.0962, 0.6946], ["O", 0.97, 0.4102, 0.8808], ["O", 0.2679, 0.1279, 0.714], ["O", 0.2998, 0.4325, 0.6011], ["Ti", 0.1429, 0.1952, 0.657], ["O", 0.3313, 0.9991, 0.2318], ["O", 0.647, 0.8642, 0.9325], ["O", 0.2157, 0.5549, 0.1964], ["O", 0.4735, 0.1942, 0.6516], ["O", 0.9137, 0.2979, 0.0881], ["Ti", 0.1786, 0.9913, 0.2581], ["Ti", 0.079, 0.6357, 0.2135], ["Ti", 0.5117, 0.8017, 0.9656], ["Ti", 0.7749, 0.9514, 0.945], ["O", 0.4801, 0.8427, 0.3253], ["O", 0.8325, 0.4244, 0.6743], ["Si", 0.8547, 0.383, 0.5408], ["Ti", 0.0164, 0.7908, 0.9629], ["O", 0.7181, 0.3772, 0.5021], ["Ti", 0.0198, 0.2939, 0.9777], ["O", 0.353, 0.3126, 0.8066], ["Ti", 0.9223, 0.533, 0.8], ["O", 0.0147, 0.6677, 0.8623], ["O", 0.8869, 0.9958, 0.5421], ["O", 0.5551, 0.2211, 0.4159], ["Si", 0.385, 0.1888, 0.7572], ["O", 0.227, 0.7852, 0.7408], ["O", 0.4637, 0.9691, 0.0256], ["Ti", 0.4807, 0.3213, 0.1313], ["O", 0.8328, 0.7065, 0.4847], ["O", 0.7938, 0.3759, 0.2924], ["O", 0.996, 0.8427, 0.7133], ["O", 0.6265, 0.2472, 0.1926], ["O", 0.5213, 0.439, 0.6007], ["O", 0.1286, 0.9148, 0.3895], ["Ti", 0.338, 0.6818, 0.1726], ["O", 0.4301, 0.7758, 0.8446], ["O", 0.1335, 0.3299, 0.7365], ["O", 0.9738, 0.5298, 0.1842], ["Ti", 0.4272, 0.5256, 0.9814], ["Ti", 0.966, 0.6296, 0.5006], ["Si", 0.409, 0.5099, 0.5677], ["O", 0.4466, 0.7909, 0.1174], ["O", 0.4534, 0.5988, 0.2273], ["O", 0.33, 0.3011, 0.2553], ["O", 0.1847, 0.2305, 0.5124], ["O", 0.7951, 0.5826, 0.8633], ["O", 0.6371, 0.4365, 0.8142], ["Ti", 0.6578, 0.3203, 0.3475]]}, "structure_after_r2scan": {"lattice_angstrom": [[11.786, -0.108, 0.022], [-0.108, 11.824, -0.035], [0.022, -0.035, 11.558]], "sites_fractional": [["O", 0.6982, 0.0944, 0.5636], ["O", 0.9329, 0.4794, 0.4704], ["O", 0.7624, 0.4735, 0.0659], ["O", 0.5556, 0.4089, 0.0133], ["O", 0.4403, 0.1021, 0.8442], ["O", 0.6125, 0.5953, 0.3962], ["Ti", 0.673, 0.6888, 0.507], ["Ti", 0.6784, 0.5227, 0.9452], ["Ti", 0.4532, 0.9366, 0.1974], ["Ti", 0.8748, 0.417, 0.1523], ["Ti", 0.826, 0.1135, 0.4794], ["Si", 0.4595, 0.8619, 0.4594], ["Ti", 0.1526, 0.2747, 0.3709], ["O", 0.3816, 0.519, 0.8473], ["O", 0.1031, 0.0056, 0.1278], ["O", 0.8765, 0.84, 0.0021], ["Ti", 0.2144, 0.3981, 0.1788], ["O", 0.5848, 0.0152, 0.2245], ["O", 0.8873, 0.2555, 0.5173], ["Ti", 0.9423, 0.9784, 0.6922], ["O", 0.0792, 0.7457, 0.098], ["O", 0.6701, 0.6106, 0.6387], ["Ti", 0.6621, 0.4595, 0.6619], ["Si", 0.5031, 0.5335, 0.3387], ["O", 0.1228, 0.1313, 0.3289], ["O", 0.559, 0.6269, 0.9828], ["O", 0.3991, 0.6224, 0.63], ["O", 0.1985, 0.5719, 0.7627], ["O", 0.3708, 0.4105, 0.1081], ["O", 0.065, 0.1501, 0.9498], ["Ti", 0.7031, 0.104, 0.1931], ["Ti", 0.5529, 0.123, 0.5281], ["O", 0.832, 0.9836, 0.8054], ["Ti", 0.3317, 0.6673, 0.7636], ["O", 0.761, 0.0522, 0.0569], ["O", 0.0926, 0.9259, 0.9216], ["O", 0.0378, 0.6806, 0.3566], ["O", 0.1598, 0.3636, 0.0317], ["Ti", 0.0959, 0.7163, 0.7105], ["O", 0.4717, 0.9956, 0.4918], ["O", 0.116, 0.7009, 0.546], ["O", 0.7924, 0.1051, 0.3238], ["O", 0.443, 0.1872, 0.0585], ["Ti", 0.2632, 0.421, 0.7688], ["O", 0.5455, 0.4142, 0.2807], ["O", 0.3233, 0.6263, 0.0327], ["O", 0.266, 0.0653, 0.9818], ["Si", 0.1312, 0.0397, 0.9935], ["O", 0.0822, 0.3619, 0.2666], ["O", 0.3316, 0.814, 0.4889], ["Si", 0.4022, 0.0804, 0.9764], ["O", 0.2355, 0.7511, 0.2731], ["O", 0.9707, 0.6068, 0.6587], ["Ti", 0.1912, 0.7819, 0.426], ["O", 0.4011, 0.5137, 0.4306], ["O", 0.568, 0.7997, 0.5187], ["O", 0.0338, 0.1015, 0.7045], ["O", 0.9701, 0.4284, 0.8747], ["O", 0.2774, 0.1422, 0.6884], ["O", 0.2991, 0.4217, 0.6165], ["Ti", 0.1409, 0.2058, 0.6695], ["O", 0.3239, 0.0071, 0.2386], ["O", 0.6484, 0.8564, 0.9346], ["O", 0.21, 0.5514, 0.2083], ["O", 0.4911, 0.1971, 0.6484], ["O", 0.9342, 0.3054, 0.0664], ["Ti", 0.1713, 0.0038, 0.2679], ["Ti", 0.0773, 0.6388, 0.2114], ["Ti", 0.5118, 0.7951, 0.9686], ["Ti", 0.7778, 0.941, 0.9465], ["O", 0.4715, 0.8414, 0.3211], ["O", 0.8294, 0.4288, 0.6697], ["Si", 0.8512, 0.3865, 0.535], ["Ti", 0.0177, 0.7965, 0.9674], ["O", 0.7168, 0.3912, 0.4931], ["Ti", 0.0427, 0.3056, 0.9531], ["O", 0.3672, 0.3091, 0.81], ["Ti", 0.919, 0.5461, 0.8003], ["O", 0.016, 0.6776, 0.8606], ["O", 0.9004, 0.9977, 0.5404], ["O", 0.5807, 0.2164, 0.4077], ["Si", 0.3944, 0.1899, 0.7485], ["O", 0.2336, 0.7806, 0.7385], ["O", 0.463, 0.9675, 0.0232], ["Ti", 0.5004, 0.3173, 0.1202], ["O", 0.8279, 0.7038, 0.4836], ["O", 0.8053, 0.3634, 0.2836], ["O", 0.0115, 0.8456, 0.7002], ["O", 0.6373, 0.2463, 0.1864], ["O", 0.5209, 0.4338, 0.6015], ["O", 0.1294, 0.9122, 0.3912], ["Ti", 0.3383, 0.6806, 0.1795], ["O", 0.4323, 0.7656, 0.8464], ["O", 0.1389, 0.3203, 0.7814], ["O", 0.9689, 0.5421, 0.167], ["Ti", 0.4281, 0.5207, 0.9945], ["Ti", 0.9623, 0.6307, 0.4958], ["Si", 0.4063, 0.4977, 0.5704], ["O", 0.4349, 0.7928, 0.1154], ["O", 0.4551, 0.6007, 0.2307], ["O", 0.2827, 0.3108, 0.2949], ["O", 0.134, 0.2709, 0.5298], ["O", 0.7927, 0.5981, 0.8684], ["O", 0.6437, 0.4395, 0.8135], ["Ti", 0.6645, 0.3306, 0.3413]]}, "run_times": ["r²SCAN and HSE06 on the channel's crystal in our DFT code (8 atoms): 8 s on 16 vCPUs (Intel Xeon).", "melt and quench of the insulator on the channel with PET-MAD, 10 runs (285 atoms): 580 to 1,775 s each on 16 vCPUs (AMD EPYC, Intel Xeon).", "r²SCAN relaxation of the stack in our DFT code, 10 runs (381 atoms): 153 to 373 s each on 16 vCPUs (AMD EPYC, Intel Xeon).", "melt, quench and vibrations of the glass with PET-MAD, on its energy's gradient, 6 runs (105 atoms): 3,309 to 5,382 s each on 4 vCPUs (AMD EPYC, Intel Xeon).", "r²SCAN relaxation of the glass in our DFT code, 6 runs (105 atoms): 160 to 700 s each on 16 vCPUs (AMD EPYC).", "levels of the glass in our DFT code, once with HSE06 and twice with dielectric-dependent PBE0, 6 runs (105 atoms): 289 to 649 s each on 16 vCPUs (AMD EPYC, Intel Xeon)."]}